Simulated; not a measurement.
{"formula": "GaTe", "space_group": "C2/m", "property": "point defect", "of": {"defect": "interstitial H"}, "method": {"name": "HSE06 supercell at one k-point, with the atoms held where r²SCAN+rVV10 left them after a search in PBEsol, and corrected for its size", "program": "VASP 6.6.1, with our DFT code for the band gap and the permittivities, and pydefect 0.10.1 for the correction", "known_error": "Hydrogen's levels were 0.09 eV from measured ones on average in eight semiconductors."}, "notes": ["Charges from +1 to −1 were calculated, in a supercell of 48 atoms whose images lie 10.7 Å apart. There, at one mean-value k-point, away from Γ, VASP relaxed 14 defect structures with PBEsol, and then, with r²SCAN+rVV10, the best at each charge that the defect held. A relaxation stops, often at its first step in the second functional, once it is predicted to gain under 4 meV more in the first or 8 meV in the second, and that gain is counted. One that runs out of steps may have up to 50 meV left. The size correction (after Kumagai and Oba) uses a static permittivity of 7.7 to 12.3 by axis.", "Only its likeliest places were calculated, so a lower one may have been missed. Only the nearest neighbours are listed, so longer bonds may be left out.", "The remaining notes are on the crystal's structure and ground state.", "The gap in r²SCAN+rVV10 is typically 20 to 30% too narrow, by our tests."], "structure": {"cell": {"a": 17.595, "b": 4.084, "c": 10.543, "beta": 105.3}, "sites": [["Ga", "4i", 0.0629, 0, 0.0824], ["Ga", "4i", 0.2604, 0, 0.6986], ["Ga", "4i", 0.3623, 0, 0.583], ["Te", "4i", 0.0409, 0, 0.3253], ["Te", "4i", 0.3395, 0, 0.3249], ["Te", "4i", 0.345, 0, 0.9482]], "relaxed_in": "r²SCAN+rVV10", "starting_structure": "a measured one from the Crystallography Open Database"}, "values": {"host_band_gap_eV": 1.68, "stable_charges": [1, -1], "transition_levels": [{"charges": "+1/-1", "above_valence_band_eV": 0.96, "below_conduction_band_eV": 0.72}]}, "ground_state": {"method": "r²SCAN+rVV10", "program": "our DFT code", "energy_above_hull_meV_per_atom": 0, "magnetic_order": "none"}, "notes_on_the_results": {"notes": ["VASP then ran HSE06 on three of the defect's structures and on the perfect cell, with the atoms held. Those are the states that were stable in r²SCAN or might become so, and the hybrid hasn't tested any other charge. The valence-band top is the perfect cell's highest level, moved by r²SCAN's step from its k-point to the true top, and the gap of 1.7 eV is HSE06's by our DFT code. These values leave out spin–orbit coupling, which narrows the ground state's gap by 0.05 eV.", "As the Fermi level rises through the gap, the defect's charge goes from +1 to −1. (+1/−1) lies 0.96 eV above the valence-band top and 0.72 eV below the conduction-band bottom. It takes more than one electron at once (negative U), and there the charge 0 lies 0.50 eV higher.", "Counting from the valence-band top, the study from r²SCAN+rVV10's energies, in the same gap, has (+1/−1) at 0.83 eV.", "At a charge of +1, it has 2 Ga at 1.64 Å. At a charge of −1, it has 2 Ga at 1.76 to 1.94 Å."]}, "run_times": {"this_property": ["Our DFT code, r²SCAN single point, 2 runs (12 atoms): 7 s (36 k-points) and 12 s (120 k-points) on 4 vCPUs (AMD EPYC).", "Our DFT code, r²SCAN single point with band energies (12 atoms, 36 k-points, bands at 63 k-points): 13 s on 16 vCPUs (AMD EPYC).", "Our DFT code, r²SCAN single point with band energies, 4 runs (12 atoms): from 7 s (36 k-points, bands at 11 k-points) to 15 s (60 k-points, bands at 4 k-points) on 4 vCPUs (AMD EPYC), summing to 44 s.", "Our DFT code, HSE06 single point with band energies (12 atoms, 60 k-points, bands at 5 k-points): 2.7 min on 32 vCPUs (AMD EPYC).", "Our DFT code, r²SCAN DFPT Γ-point phonons, permittivity and Born charges with their ground state (12 atoms, 60 k-points, further k-points of its own for the field's response): 3.0 min on 16 vCPUs (AMD EPYC).", "pydefect, finite-size charge corrections, 16 runs: 2 to 4 s each on 4 vCPUs (AMD EPYC), summing to 47 s.", "Its runs, timed or not, include those on the perfect crystal, and the semilocal search for the defect's structures."]}}